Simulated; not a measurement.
{"formula": "Tl2OsBr4F2", "space_group": "C2/m", "property": "refractive index and optical absorption", "method": {"name": "r²SCAN+rVV10 by independent particles, moved to HSE06's gap, without excitons, local fields, phonons or spin–orbit coupling", "program": "dft", "known_error": "We have no test on magnets, and in our tests on 54 other crystals with direct gaps over 1.2 eV, it missed the refractive index measured below the gap by 3% on average."}, "notes": ["In a magnet one shift for all transitions is crude, and those within an ion's own shell, which colour many such crystals, are missing. With Tl, spin–orbit coupling could lower the edge by anything from almost nothing to about 1.2 eV, and no value from this spectrum is corrected for that. If p, d or f levels of Tl and Os form a band edge, spin–orbit coupling mixes them, which can brighten a weak or forbidden transition, though not one that parity forbids, and can shrink the spread between polarisations.", "Spin–orbit coupling, which is left out, may change the gap and this spectrum.", "The onsets share the error of HSE06's gap. In our one test on a magnet of a 4d or 5d metal HSE06's gap was about 2 eV wider than the measured one, and in 44 magnetic insulators of 3d metals it missed by 0.7 eV on average.", "The remaining notes are on the crystal's structure and ground state.", "Without a U, the gap in r²SCAN+rVV10 of a compound with moments on an open d shell can be several times too narrow.", "With spin–orbit coupling a gap in r²SCAN+rVV10 is usually too narrow, so it needn't be nearer the real one than the gap without.", "The magnetic orders were compared without spin–orbit coupling, which is strong on Os, and can change which is lowest.", "r²SCAN+rVV10 can choose the wrong magnetic order, or give one to a crystal that really has none."], "caution": "Some of these results are doubtful; see the notes after them.", "structure": {"cell": {"a": 11.273, "b": 7.244, "c": 5.671, "beta": 100.48}, "sites": [["Tl", "4i", 0.3341, 0, 0.6957], ["Os", "2a", 0, 0, 0], ["Br", "8j", 0.1004, 0.2465, 0.7997], ["F", "4i", 0.1347, 0, 0.2592]], "relaxed_in": "r²SCAN+rVV10", "starting_structure": "a calculated one from the Alexandria database"}, "values": {"refractive_index_at_long_wavelengths": 2.21, "electronic_permittivity": 4.89, "refractive_index_at_589_nm": 2.45, "refractive_index_at_589_nm_by_polarisation": {"at 48° from c": 2.19, "along b": 2.47, "at 38° from a": 2.66}, "birefringence_at_long_wavelengths": 0.259, "birefringence_at_589_nm": 0.479, "abbe_number": null, "onset_of_direct_absorption_at_1_per_μm_eV": 2.09, "onset_above_band_gap_eV": 0.07, "onset_of_direct_absorption_at_10_per_μm_eV": 2.79, "direct_absorption_at_589_nm_per_μm": 1.3, "efficiency_of_an_ideal_solar_cell_0.5_μm_thick_by_direct_absorption_percent": 13.9}, "ground_state": {"method": "r²SCAN+rVV10", "program": "dft", "energy_above_hull_meV_per_atom": 23, "magnetic_order": "antiferromagnetic"}, "notes_on_the_results": {"notes": ["Every transition is moved up by 1.01 eV, which makes the least direct gap 2.06 eV, as in HSE06. The band gap in HSE06 is 2.03 eV, and without phonons nothing is absorbed between the two.", "The transition across r²SCAN+rVV10's least direct gap is weak: its Kane energy 2|p|²/m is 0.03 eV, as a mean over polarisations. The first transition at that point whose mean Kane energy is 1 eV or more lies 2.93 eV higher.", "Some polarisation reaches 1 per μm at 2.07 eV, and at 2.16 eV all of them do, a spread of 0.09 eV. The first polarisation lies at 34° from c and the last at 49° from c, 84° apart.", "Up to 9 eV, the mean ε₂, smoothed by 0.1 eV, has peaks of 0.41 at 2.2 eV, 1.6 at 2.8 eV and 7.7 at 6.8 eV.", "Light of 589 nm lies above the direct gap, so the index there is the real part of a complex one, which we haven't tested and which can change fast with the wavelength. The mean index rises by 0.1457 from 656 to 486 nm, for an Abbe number of 10.0, which doesn't count, since the crystal absorbs at or near those wavelengths.", "Sunlight (AM1.5G) offers 14.0 mA/cm² above the band gap of 2.03 eV, of which a film 500 nm thick on a mirror, with no reflection at its front, absorbs 8.8. With only the radiative loss of a perfect absorber with that gap, a film's efficiency would be 13.9%.", "The remaining notes are on the crystal's structure and ground state.", "The crystal's relaxation moved far from the starting structure."]}, "run_times": {"this_property": ["HSE06 single point with band energies (18 atoms, 18 k-points, bands at 9 k-points, spin-polarised): 54 s on 16 vCPUs (Intel Xeon).", "r²SCAN+rVV10 single point with independent-particle optics (18 atoms, 96 k-points, 48-point k-mesh for the optics, 177 bands, k·p interpolation between the k-points, spin-polarised): 88 s on 16 vCPUs (Intel Xeon).", "r²SCAN+rVV10 single point with independent-particle optics (18 atoms, 96 k-points, 1 k-point for the optics, 38 empty bands, spin-polarised): 21 s on 16 vCPUs (AMD EPYC).", "Together these used 43 vCPU-minutes."]}}